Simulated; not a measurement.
{"formula": "Pr", "space_group": "Fm-3m", "property": "orbital make-up of the electronic states", "method": {"name": "r²SCAN, with Löwdin's projections of the states", "program": "our DFT code", "known_error": "In our tests on 61 crystals, our DFT code and VASP agreed within 0.05 eV on a centre and 1 point on a share nine times in ten, but another choice of orbitals often changes a share by 10 to 60% of itself, and typically moves a centre by 0.1 eV, or by 0.3 for an early metal's d and 0.7 for a metal's p."}, "notes": ["Our DFT code projects the states on free atoms' orbitals, made orthogonal by Löwdin's method, and our own script averages over energy, so counts and shares are approximate.", "A shell's centre is the mean energy of the middle 80% of its filled states, over all its element's atoms, and its marks are the means around their 10% and 90% points. Its count includes its share of the bonds, so a formally empty shell has one too.", "Energies are from the Fermi level, and states are counted down to −17 eV. A shell may have gaps between its marks, so its centre is a mean and needn't be a level. Weight in a distant band can pull a mark far out, and the centre too.", "Densities of states are of both spins, and are converged to about 5%, except beside narrow peaks and in dips. Those at the Fermi level are averaged over about 0.1 eV, so beside a steep edge they take in its tail.", "The rest of the states lies in shells that aren't named, such as most elements' outer s, or in no orbital, as between the atoms. Most metals' empty p shells aren't projected on, so their neighbours' counts and shares take in part of that weight.", "The d shell of Pr is wide enough to take in part of the neighbours' states, so its weight in the filled states and at the Fermi level can be too high.", "The remaining notes are on the crystal's structure and ground state.", "A real form can lie above another if it is made at high pressure or temperature. DFT can also misrank two forms, as r²SCAN puts rutile above anatase, and hcp Co above bcc.", "Pr is calculated as trivalent, with its 4f electrons held in the core, so their moment and levels are left out. Its PAW file is pslibrary's, regenerated with an added f projector that was set by agreement with VASP."], "values": {"filled_shells": {"Pr 5d": {"electrons_per_atom": 2.2, "centre_eV": -0.86, "lower_mark_eV": -1.7, "upper_mark_eV": -0.1}}, "states_at_the_fermi_level_per_eV_per_atom": 1.38, "mean_states_per_eV_per_atom_in_ranges_from_the_fermi_level": {"−1.5 to 0 eV": 1.46, "−0.3 to 0 eV": 1.68, "0 to 0.3 eV": 1.17, "0 to 1.5 eV": 1.52}, "shares_at_the_fermi_level_percent": {"Pr 5d": 93, "the rest": 7}, "states_at_the_fermi_level_per_eV_per_atom_of_its_element": {"Pr 5d": 1.27}}, "structure": {"cell": {"a": 5.273}, "sites": [["Pr", "4a", 0, 0, 0]], "relaxed_in": "r²SCAN", "starting_structure": "a calculated one from the Materials Project"}, "ground_state": {"method": "r²SCAN", "program": "our DFT code", "energy_above_hull_meV_per_atom": 11, "magnetic_order_without_4f_moments": "none"}, "notes_on_the_results": {"notes": ["Within 1.5 eV of the Fermi level the density of states, per eV and atom and averaged over about 0.1 eV, is highest (1.93) at +1.15 eV. Within 1.5 eV of the Fermi level it is lowest (1.01) at −0.40 eV.", "The remaining notes are on the crystal's structure and ground state.", "The crystal's relaxation began in space group P3_121 with 6 atoms in the primitive cell, and ended within 0.03 Å of the higher symmetry of space group Fm-3m.", "Another structure of this formula, a measured one (COD 9008527) in space group P6_3/mmc, lies 10 meV per atom below the crystal."]}, "run_times": {"this_property": ["Our DFT code, r²SCAN single point with density of states (1 atom, 12×12×12 k-mesh, 22×22×22 k-mesh for the density of states): 5 s on 4 vCPUs (AMD EPYC)."]}}